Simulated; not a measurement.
{"formula": "SrCaCuO3", "space_group": "Imm2", "property": "relaxed structure and formation energy", "method": {"name": "r²SCAN", "program": "dft", "known_error": "On oxides and halides in our tests, it missed measured formation enthalpies by 0.07 eV per atom and volumes by 1% on average. Its competing phases and elements may have used any of our builds. Put on one zero, their energies agreed within 0.13 meV per atom in nine of ten, but about one magnetic run in fifty ended in another state."}, "notes": ["A learned potential took the relaxation's first steps, and DFT finished it. No distortion of lower symmetry was looked for, except any that an order of spins or orbitals brings, so the crystal may be unstable against one.", "The hull is built from a list of measured and predicted phases of these elements, in the same method. Most of those were relaxed by a learned potential and then loosely by DFT, which in a few left the potential's cell as it was.", "In our tests the cohesive energies of 22 transition metals missed by 0.4 eV per atom on average, and a compound carries its elements' errors in proportion.", "A label such as O1 counts that element's sites, in the structure's order.", "The formation energy is relative to fcc Sr (ferromagnetic in r²SCAN, unlike the real metal; the moments lower that metal by about 8 meV per Sr atom), fcc Ca, fcc Cu and O₂ molecules.", "Our list of phases has no other structure of this formula, so none was compared.", "The relaxed crystal is itself among the listed phases, one from the Materials Project.", "Its gap is called direct or indirect in the zone of the magnetic cell, which is twice as large as the crystal's primitive cell and folds its bands.", "r²SCAN can choose the wrong magnetic order, or give one to a crystal that really has none."], "caution": "Some of these results are doubtful; see the notes after them.", "values": {"formation_energy_eV_per_atom": -2.348, "energy_above_hull_meV_per_atom": 20, "cohesive_energy_eV_per_atom": 5.06, "band_gap_eV": 1.13, "gap_is_direct": false, "least_direct_gap_eV": 1.28, "density_g_per_cm3": 4.92, "volume_Å3_per_atom": 13.47, "magnetic_order": "antiferromagnetic", "kind_of_order_is_decided_in_this_method": true, "net_moment_μB_per_formula_unit": 0.0, "dimensions_of_bonding": 3, "is_polar": true, "nearest_neighbours_Å": {"Cu–O": 1.92, "Ca–O": 2.39, "Sr–O": 2.42}, "neighbours": {"Sr": "7 O (1 at 2.42, 2 at 2.56 and 4 at 2.57 Å)", "Ca": "7 O (1 at 2.39, 2 at 2.43 and 4 at 2.57 Å)", "Cu": "4 O (1 at 1.92, 2 at 1.93 and 1 at 1.98 Å) [CuO₄ square]", "O1": "1 Cu at 1.98 Å, 1 Ca at 2.39 Å and 4 Sr at 2.57 Å", "O2": "1 Cu at 1.92 Å, 1 Sr at 2.42 Å and 4 Ca at 2.57 Å", "O3": "2 Cu at 1.93 Å (176° apart), 2 Ca at 2.43 Å and 2 Sr at 2.56 Å"}, "shortest_distances_of_other_pairs_Å": {"Ca–Cu": 3.15, "Sr–Cu": 3.16, "Sr–Sr": 3.38, "Ca–Ca": 3.38, "Cu–Cu": 3.38, "Sr–Ca": 3.6}, "lowest_mixture_of_other_formulas": [{"formula": "Ca2CuO3", "space_group": "Immm", "share_of_atoms": 0.5, "formation_energy_eV_per_atom": -2.418, "structure_is_from": "the Materials Project"}, {"formula": "Sr2CuO3", "space_group": "Immm", "share_of_atoms": 0.5, "formation_energy_eV_per_atom": -2.317, "structure_is_from": "the Materials Project"}], "energy_above_that_mixture_meV_per_atom": 20}, "structure": {"cell": {"a": 3.383, "b": 3.858, "c": 12.383}, "sites": [["Sr", "2a", 0, 0, 0], ["Ca", "2a", 0, 0, 0.2963], ["Cu", "2a", 0, 0, 0.6493], ["O", "2a", 0, 0, 0.4892], ["O", "2a", 0, 0, 0.8042], ["O", "2b", 0, 0.5, 0.6551]], "relaxed_in": "r²SCAN", "before_relaxation": {"source": "a calculated one from the Materials Project", "space_group": "Imm2", "cell": {"a": 3.426, "b": 3.921, "c": 12.438}, "sites": [["Sr", "2a", 0, 0, 0], ["Ca", "2a", 0, 0, 0.2956], ["Cu", "2a", 0, 0, 0.6489], ["O", "2a", 0, 0, 0.4886], ["O", "2a", 0, 0, 0.804], ["O", "2b", 0, 0.5, 0.6553]]}}, "notes_on_the_results": {"notes": ["Through its 7 O, Sr shares faces with 2 Sr, edges with 2 Sr, 5 Ca and 4 Cu, and corners with 4 Sr, 2 Ca and 1 Cu. Through its 7 O, Ca shares faces with 2 Ca, edges with 5 Sr, 2 Ca and 4 Cu, and corners with 2 Sr, 4 Ca and 1 Cu. Through its 4 O, Cu shares edges with 4 Sr and 4 Ca, and corners with 1 Sr, 1 Ca and 2 Cu (Cu–O–Cu 176°).", "Without a U, the gap in r²SCAN of a compound with moments on an open d shell can be several times too narrow."]}, "run_times": {"relaxation_and_ground_state": ["r²SCAN single point, 11 runs: from 7 s (6 atoms, 392 k-points, light settings) to 33 s (12 atoms, 196 k-points, spin-polarised, light settings) on 4 vCPUs (AMD EPYC), summing to 2.5 min.", "r²SCAN single point, 5 runs (spin-polarised): from 10 s (12 atoms, 200 k-points, light settings) to 35 s (24 atoms, 144 k-points, light settings) on 16 vCPUs (AMD EPYC), summing to 86 s.", "r²SCAN relaxation, 4 runs (spin-polarised): from 9 s (12 atoms, 60 k-points, 6 steps) to 16 s (6 atoms, 480 k-points, 6 steps) on 16 vCPUs (AMD EPYC), summing to 46 s.", "r²SCAN relaxation (6 atoms, 480 k-points, 5 steps): 18 s on 4 vCPUs (AMD EPYC).", "r²SCAN single point with band energies, 3 runs (12 atoms, 256 k-points, spin-polarised): from 22 s (bands at 54 k-points) to 31 s (bands at 130 k-points) on 16 vCPUs (AMD EPYC), summing to 76 s.", "Together these used 67 vCPU-minutes."]}}